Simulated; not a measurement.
{"formula": "SiC", "space_group": "R3m", "property": "point defect", "of": {"defect": "Si vacancy", "site": ["Si", "3a", 0, 0, 0.4445]}, "method": {"name": "r²SCAN supercell at one k-point, searched from several starting structures in PBEsol, corrected for its size, and set against HSE06's band edges", "program": "VASP 6.6.1, with our DFT code for the band edges and the permittivity, our DFT code for the search for higher spins, and pydefect 0.10.1 for the correction", "known_error": "This sort of defect wasn't checked systematically, but donors' levels deeper than 0.1 eV were 0.4 eV from measured ones on average, and anion vacancies' 0.6 eV; formation energies were 0.5 eV off for Schottky and Frenkel pairs, nearly all in halides, and a like calculation of neutral oxygen vacancies was 0.8 eV off."}, "notes": ["At a charge of −2 or above, the vacancy's holes can bond the anions around it in many ways. So further starting structures brought those anions together, or moved one towards the empty site. The most promising new structures, if any, were also relaxed in r²SCAN, and count where it finds them clearly lower. A still lower one isn't ruled out.", "The remaining notes are on the crystal's structure and ground state.", "The gap in r²SCAN is typically 20 to 30% too narrow, by our tests."], "caution": "Some of these results are doubtful; see the notes after them.", "structure": {"cell": {"a": 3.078, "c": 68.004}, "sites": [["Si", "3a", 0, 0, 0], ["Si", "3a", 0, 0, 0.0741], ["Si", "3a", 0, 0, 0.1482], ["Si", "3a", 0, 0, 0.2223], ["Si", "3a", 0, 0, 0.2963], ["Si", "3a", 0, 0, 0.4445], ["Si", "3a", 0, 0, 0.5926], ["Si", "3a", 0, 0, 0.7037], ["Si", "3a", 0, 0, 0.8519], ["C", "3a", 0, 0, 0.0278], ["C", "3a", 0, 0, 0.1019], ["C", "3a", 0, 0, 0.1759], ["C", "3a", 0, 0, 0.25], ["C", "3a", 0, 0, 0.3241], ["C", "3a", 0, 0, 0.4723], ["C", "3a", 0, 0, 0.6205], ["C", "3a", 0, 0, 0.7316], ["C", "3a", 0, 0, 0.8797]], "relaxed_in": "r²SCAN", "starting_structure": "a measured one from the Crystallography Open Database"}, "values": {"host_band_gap_eV": 2.92, "stable_charges": null, "transition_levels": [{"charges": "+2/+1", "above_valence_band_eV": 1.33, "below_conduction_band_eV": 1.59}, {"charges": "+1/0", "above_valence_band_eV": null, "below_conduction_band_eV": null}, {"charges": "0/-1", "above_valence_band_eV": null, "below_conduction_band_eV": null}, {"charges": "-1/-2", "above_valence_band_eV": 2.49, "below_conduction_band_eV": 0.43}], "formation_energy_with_fermi_level_at_valence_band_top_eV": {"+2": 3.05, "+1": 4.38, "0": null, "-1": 8.18, "-2": 10.66, "-3": 13.72, "-4": 17.27}, "formation_energy_with_fermi_level_in_mid_gap_eV": null, "growth_for_these_energies": {"favours_the_defect": "most", "chemical_potentials_from_elements_at_0_K_eV": {"Si": -0.6}, "in_equilibrium_with": ["elemental C"]}, "opposite_growth": {"chemical_potentials_from_elements_at_0_K_eV": {"Si": 0.0}, "in_equilibrium_with": ["elemental Si"], "adds_to_formation_energy_eV": 0.6}, "unpaired_electrons": {"+2": 0, "+1": 1, "0": 2, "-1": 3, "-2": 2}}, "ground_state": {"method": "r²SCAN", "program": "our DFT code", "energy_above_hull_meV_per_atom": 0, "magnetic_order": "none"}, "notes_on_the_results": {"notes": ["Charges from +2 to −4 were calculated, in a supercell of 162 atoms whose images lie 9.2 Å apart. There, at one mean-value k-point, away from Γ, VASP relaxed 49 defect structures with PBEsol, and then, with r²SCAN, the best at each charge that the defect held. A relaxation stops, often at its first step in the second functional, once it is predicted to gain under 4 meV more in the first or 8 meV in the second, and that gain is counted. One that runs out of steps may have up to 50 meV left. The size correction (after Kumagai and Oba) uses a static permittivity of 9.8 to 10.3 by axis. Of three sites it is on the one that is lowest at a charge of −4, by 0.11 and 0.16 eV in PBEsol. Its other charges were started only there, and on another site its levels may differ. Of the nine sites that Si has, only three were calculated.", "Aligned by the mean electrostatic potential, HSE06's valence-band top lies 0.49 eV below r²SCAN's, and its conduction-band bottom 0.03 eV above r²SCAN's, whose gap is 2.40 eV with the supercell's settings. Unless it is said below, a deep level stays put while those edges move, so its depth changes by that edge's shift.", "At a charge of −2, with two unpaired electrons and 72% of the atoms' spin on three C, its 4 nearest C (at first 1.89 Å away) move about 0.15 Å outwards. At a charge of −1, with three unpaired electrons and 75% of the atoms' spin on four C, its 4 nearest C (at first 1.89 Å away) move about 0.15 Å outwards. At a charge of +1, with one unpaired electron and 59% of the atoms' spin on one C, one C atom nearby moves 2.4 Å, into the empty site, and then has 3 C at 1.56 Å. At a charge of +2, one C atom nearby moves 2.4 Å, into the empty site, and then has 3 C at 1.53 Å.", "Where a closed shell's last filled and first empty orbitals lay close in energy and were at least partly localised, our DFT code relaxed it in r²SCAN both without spin and as a triplet. For the charge of 0, where they lay 0.56 eV apart, the triplet was then relaxed in VASP too, and there it lies 0.17 eV lower than the closed shell, and so takes its place. For the charge of −4, where they lay 0.05 eV apart, the triplet puts an electron into the conduction band, and so isn't counted as a state of the defect; its total energy is 0.04 eV lower than the closed shell's. With the true, wider gap the defect might hold such a triplet, so the spin at −4 is unsure in r²SCAN. No state with opposed spins and no net moment was sought.", "The following capture's numbers are only for information, and aren't settled, since the energy of one of its two charges isn't. At a charge of −1 the defect can capture a hole from the valence-band top, which frees 1.46 eV. The atoms then move, and give 0.20 eV to phonons, so the emission peaks at 1.26 eV. Of that relaxation, 0.04 eV is the correction for the cell's size, mostly for the ions' polarisation beyond it. The motion and its forces are only those within the cell. By the forces that set off that motion, the phonons' mean energy is 95 meV, and so the Huang–Rhys factor is 2.1. That makes the band 0.33 eV wide at half its height in the cold, and 0.33 eV at 300 K. The two states' parabolas cross 2.0 eV up, which is the classical barrier to capture without light. Any error in HSE06's gap passes into these energies. This capture is at the level (0/−1), 1.46 eV above the valence-band top and 1.46 eV below the conduction-band bottom. That isn't among the levels above, since the state at a charge of 0 misses being stable by 0.44 eV where it comes nearest. In that state, with two unpaired electrons and 37% of the atoms' spin on one C, one C atom nearby moves 2.3 Å, into the empty site, and then has 3 C at 1.58 Å. The atoms' path between the two charges isn't known, so the phonons' energy, the Huang–Rhys factor and the barrier can't be trusted. In our tests in GaN, this method's emission peaks were 0.15 to 0.9 eV too low.", "The state at a charge of 0 came out unstable beside a stable one with an odd electron, from whose structure it wasn't started. So a lower form or spin of it may have been missed, and its energy and levels aren't settled. That charge may be the lowest in mid-gap, so the energy there isn't settled.", "These numbers aren't settled, and are only for information. The charges that came out stable are +2, +1, −1 and −2. With the Fermi level at the valence-band top, the formation energy came out at 6.71 eV at a charge of 0. Counted from the valence-band top, the runs put the level (+1/−1) at 1.90 eV. In mid-gap the formation energy came out at 5.84 eV.", "The size correction reaches 1.9 eV, so the energy at a charge of −4 is less sure. Each charge's spin was chosen at a k-point that splits degenerate levels, and in PBEsol unless another came close there or a triplet was run as above, so a higher one may be the true one. At a charge of +1 and +2 it has in effect become C on Si's site beside a vacancy of C. No barrier to that change was calculated, so a plain vacancy may persist, with other levels. Only the nearest neighbours are listed, so longer bonds may be left out. HSE06 often makes so wide a gap too narrow, by a few tenths of an eV or, in the widest, by over 2 eV, so levels may lie further from one edge or both than is given, and one just inside the true gap may be missed. The edges' error also passes into the formation energies of charged states, and of those with a shallow or localised carrier."]}, "run_times": {"this_property": ["Our DFT code, r²SCAN single point (18 atoms, 64 k-points): 4 s on 4 vCPUs (Intel Xeon 6975P-C).", "Our DFT code, HSE06 single point with band energies (18 atoms, 64 k-points, bands at 2 k-points): 58 s on 16 vCPUs (Intel Xeon).", "Our DFT code, r²SCAN single point with band energies (18 atoms, 100 k-points, bands at 4 k-points): 8 s on 4 vCPUs (AMD EPYC).", "Our DFT code, r²SCAN DFPT Γ-point phonons, permittivity and Born charges with their ground state (18 atoms, 64 k-points, further k-points of its own for the field's response): 91 s on 4 vCPUs (Intel Xeon 6975P-C).", "pydefect, finite-size charge corrections, 48 runs: 2 to 6 s each on 4 vCPUs, summing to 2.8 min.", "Our DFT code, r²SCAN relaxation of a supercell's atoms, to compare its spins, 4 runs (161 atoms, 1 k-point): from 73 s (2 steps) to 9.6 min (spin-polarised, 5 steps) on 4 vCPUs (Intel Xeon), summing to 19 min.", "Its runs, timed or not, include those on the perfect crystal, and any on an element, but not those behind its hull of competing phases."]}}